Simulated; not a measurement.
{"formula": "Ir5Zn", "space_group": "P4/mmm", "property": "orbital make-up of the electronic states", "method": {"name": "r²SCAN, with Löwdin's projections of the states", "program": "our DFT code", "known_error": "In our tests on 61 crystals, our DFT code and VASP agreed within 0.05 eV on a centre and 1 point on a share nine times in ten, but another choice of orbitals often changes a share by 10 to 60% of itself, and typically moves a centre by 0.1 eV, or by 0.3 for an early metal's d and 0.7 for a metal's p."}, "notes": ["Our DFT code projects the states on free atoms' orbitals, made orthogonal by Löwdin's method, and our own script averages over energy, so counts and shares are approximate.", "A shell's centre is the mean energy of the middle 80% of its filled states, over all its element's atoms, and its marks are the means around their 10% and 90% points. Its count includes its share of the bonds, so a formally empty shell has one too.", "In our tests against measurement (in arXiv:1505.05245 and arXiv:2007.11150), r²SCAN put the d states of Zn and Cd 1.6 to 3.2 eV too high.", "Energies are from the Fermi level, and states are counted down to −12 eV, or −17 for Zn 3d. A shell may have gaps between its marks, so its centre is a mean and needn't be a level. Weight in a distant band can pull a mark far out, and the centre too.", "Densities of states are of both spins, and are converged to about 5%, except beside narrow peaks and in dips. Those at the Fermi level are averaged over about 0.1 eV, so beside a steep edge they take in its tail.", "The rest of the states lies in shells that aren't named, such as most elements' outer s, or in no orbital, as between the atoms. Most metals' empty p shells aren't projected on, so their neighbours' counts and shares take in part of that weight.", "These states are calculated without spin–orbit coupling, which would split Ir 5d."], "values": {"filled_shells": {"Ir 5d": {"electrons_per_atom": 7.9, "centre_eV": -3.81, "lower_mark_eV": -6.9, "upper_mark_eV": -0.9}, "Zn 3d": {"electrons_per_atom": 10.0, "centre_eV": -7.37, "lower_mark_eV": -7.9, "upper_mark_eV": -6.3}}, "states_at_the_fermi_level_per_eV_per_atom": 0.9, "mean_states_per_eV_per_atom_in_ranges_from_the_fermi_level": {"−1.5 to 0 eV": 0.84, "−0.3 to 0 eV": 0.8, "0 to 0.3 eV": 0.94, "0 to 1.5 eV": 0.84}, "shares_at_the_fermi_level_percent": {"Ir 5d": 93, "Zn 3d": 1, "the rest": 6}, "states_at_the_fermi_level_per_eV_per_atom_of_its_element": {"Ir 5d": 1.0, "Zn 3d": 0.03}}, "structure": {"cell": {"a": 2.725, "c": 11.394}, "sites": [["Ir", "1a", 0, 0, 0], ["Ir", "2g", 0, 0, 0.3329], ["Ir", "2h", 0.5, 0.5, 0.1693], ["Zn", "1d", 0.5, 0.5, 0.5]], "relaxed_in": "r²SCAN", "starting_structure": "a calculated one from the Alexandria database"}, "ground_state": {"method": "r²SCAN", "program": "our DFT code", "energy_above_hull_meV_per_atom": 38, "magnetic_order": "none"}, "notes_on_the_results": {"notes": ["Within 1.5 eV of the Fermi level the density of states, per eV and atom and averaged over about 0.1 eV, is highest (1.09) at +0.85 eV. Within 1.5 eV of the Fermi level it is lowest (0.38) at the upper end of that range."]}, "run_times": {"this_property": ["Our DFT code, r²SCAN single point with density of states (6 atoms, 507 k-points, 3,456-point k-mesh for the density of states): 33 s on 4 vCPUs (AMD EPYC)."]}}